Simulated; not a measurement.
{"material": "amorphous SiO₂/largely crystalline HfO₂ with an oxide layer of 75% Ce and 25% Eu", "family": "dipole layers between amorphous silica and largely crystalline hafnia", "design": {"dopant": "Eu", "codopant": "Ce", "share": 75}, "added_cations_1e14_per_cm2": {"Ce": 5.44, "Eu": 1.81}, "method": "Learned potentials made this structure. NEP89 quenched the two films, and PET-MAD relaxed them, and then, with every mass set to 25 u, melted the middle of the stack at 5000 K, held it at 3200 K for 4.5 ps, cooled it to 1400 K in 9 ps and then to 100 K, and relaxed it. r²SCAN in VASP at 420 eV (PAW, Γ point, dipole correction) then relaxed it for up to 12 steps, towards 0.12 eV/Å. Atoms tagged 0 stayed where the potentials put them, and those tagged 2 moved as one body. A threshold shift is the vacuum step of a blank, which is the same stack with a layer of HfO₂, less this stack's. The learned potential is poor for open 4f shells, so it melted Y in place of Eu, and only the DFT relaxation tells the two apart. There Eu is trivalent, with its 4f electrons held in the core, so their levels are left out of the gap. Our DFT code has no PAW file of Eu, Gd or Yb with 4f in the core, so VASP calculated these cells. The undoped ones are our DFT code's.", "check_against_measurements": "This method missed its check: for six elements, differences between mean shifts were 0.32 V off, where 0.25 was allowed and predicting no change gives 0.44. That supports a large change's direction, and not its size. The other quantities are unchecked. No measured shift was compared for Ce. No measured shift was compared for Eu.", "limits": "There is no silicon channel, gate metal or fixed charge, and the layer was put at the interface by hand. The potentials have no explicit long-range electrostatics. PET-MAD's energies favour large dipoles more than r²SCAN's do, so it probably exaggerates differences between layers. The slab's free faces can set its gap. The melt's height is fixed by an assumed volume for each oxide, which the added thickness mostly repeats.", "note": "This is one small glass. Its step scatters from glass to glass by 0.6 to 1.2 V, depending on the layer, so only the mean of many is a prediction. A state's shares are of its weight inside VASP's PAW spheres, and another division would give other shares.", "zero_of_the_shifts": "The blank only adds HfO₂ to HfO₂, which should shift nothing, yet its vacuum step lies 0.26 ± 0.05 V from that of the stack with no layer, for an unknown cause. So the zero of these shifts is unsure by about that much, and those from the blank were mostly more negative than the measured ones.", "threshold_shift_of_all_cells_V": {"mean": -0.483, "standard_error": 0.062, "cells": 123, "mean_from_the_stack_with_no_layer": -0.203}, "r2SCAN": {"vacuum_step_hafnia_less_silica_eV": -0.884, "slab_gap_eV": 1.443, "highest_filled_state_shares": {"Si": 0.0, "O": 0.95, "Hf": 0.05, "Ce": 0.0, "Eu": 0.0}, "lowest_empty_state_shares": {"Si": 0.0, "O": 0.01, "Hf": 0.0, "Ce": 0.99, "Eu": 0.0}, "threshold_shift_V": -0.644, "largest_force_left_eV_per_angstrom": 0.81, "dopants": {"Ce": {"effective_coordination_number": 4.96, "oxygen_bond_angstrom": 2.226, "share_of_its_oxygens_on_Si": 0.37, "share_of_its_oxygens_on_Hf": 0.56}, "Eu": {"effective_coordination_number": 4.65, "oxygen_bond_angstrom": 2.28, "share_of_its_oxygens_on_Si": 0.5, "share_of_its_oxygens_on_Hf": 0.3}}, "Si_O_Si_bridges": 41, "oxygens_on_one_Si": 14, "O_O_bonds": 0}, "structure_from_the_learned_potentials": {"cell_angstrom": [10.5, 10.5, 30.0], "elements": "Si O O O O O O O O O Si O Si O O Si Si Si O O O O Si O O O O O Si O O Si O O O Si Si O O O O O O O O Si O Si O O Si Si Si O Si Si Si Si O O Si O O Si O O O Si O O Si O O O Hf Hf Hf O O Hf Hf O O O O Hf O O O Hf O O Hf O O O Hf O O Hf Hf Hf O Hf O O O O Hf O Hf O O O Hf Hf O O O O Hf O Hf O Hf O O O O Hf O O O O O O O Hf O O O O Hf Hf Ce Ce O O O O O O Ce O O O O O Ce Eu Ce O O O O Eu Ce", "tags": "10111111100010110000100100100100111111000100100010111111100011001100011121121111111122221112121212122121122122222111212221212212122211211121122211111111111111111111111", "positions_angstrom": [[6.495, 4.186, 12.022], [1.604, 3.578, 8.85], [9.132, 1.614, 9.75], [0.567, 2.802, 11.077], [7.668, 5.315, 12.194], [8.095, 9.704, 10.084], [0.159, 8.865, 16.658], [3.536, 6.061, 13.533], [7.019, 0.047, 12.387], [5.848, 6.997, 9.213], [1.526, 3.075, 7.317], [8.261, 9.441, 5.586], [10.29, 7.84, 15.432], [1.726, 1.472, 7.252], [9.723, 6.914, 12.111], [0.477, 6.846, 11.105], [8.939, 3.014, 6.232], [4.393, 4.19, 7.259], [9.164, 0.213, 7.709], [5.529, 4.785, 6.2], [3.959, 0.862, 10.839], [5.599, 0.946, 6.414], [9.341, 0.075, 6.091], [0.442, 8.701, 14.179], [7.541, 5.536, 7.77], [2.897, 3.779, 6.653], [1.105, 1.005, 18.706], [0.413, 10.182, 5.829], [8.28, 0.438, 9.029], [1.779, 6.869, 12.07], [4.138, 5.215, 8.492], [7.196, 8.347, 6.218], [0.492, 5.437, 10.293], [7.337, 7.996, 11.994], [0.896, 0.275, 10.286], [10.314, 1.386, 10.831], [1.418, 9.366, 9.681], [7.129, 2.683, 12.232], [1.435, 9.415, 8.069], [3.192, 10.084, 6.181], [8.231, 4.339, 5.528], [9.707, 0.871, 12.185], [5.116, 2.912, 7.955], [6.744, 0.899, 8.744], [8.345, 6.667, 9.975], [7.1, 5.345, 6.21], [7.702, 2.66, 7.256], [7.386, 6.855, 8.714], [2.919, 9.08, 10.201], [7.171, 6.848, 5.53], [1.315, 4.038, 10.377], [5.0, 5.72, 9.786], [6.827, 1.412, 13.239], [5.878, 4.532, 10.509], [4.25, 9.998, 10.007], [8.213, 6.699, 11.601], [7.0, 9.409, 11.269], [1.708, 10.411, 6.813], [7.702, 8.119, 7.747], [9.097, 1.572, 5.44], [3.998, 0.061, 17.023], [3.899, 4.436, 18.544], [4.488, 10.1, 8.41], [6.295, 1.896, 7.553], [0.493, 8.117, 10.119], [1.227, 7.358, 18.762], [5.653, 8.899, 6.236], [4.717, 10.113, 6.801], [10.487, 3.394, 6.743], [2.555, 4.372, 11.425], [3.05, 5.834, 12.014], [4.079, 6.386, 10.916], [4.699, 6.015, 24.56], [1.084, 6.215, 21.022], [5.104, 5.987, 19.3], [6.138, 9.518, 23.033], [10.415, 2.682, 19.194], [3.698, 9.495, 20.81], [5.266, 9.546, 17.083], [7.695, 0.892, 20.391], [2.465, 7.726, 20.412], [8.731, 7.564, 15.28], [6.43, 2.594, 20.818], [1.226, 2.471, 20.861], [2.257, 6.017, 24.508], [0.887, 2.517, 23.028], [9.95, 9.517, 24.559], [5.023, 0.768, 22.742], [6.368, 6.057, 20.914], [5.359, 2.63, 18.591], [8.062, 9.79, 17.07], [10.272, 7.767, 22.745], [5.093, 9.362, 19.328], [5.024, 7.766, 22.746], [3.663, 5.858, 20.722], [10.273, 4.268, 22.744], [8.103, 1.223, 16.643], [2.257, 2.517, 24.501], [0.675, 3.356, 17.165], [8.803, 4.265, 24.137], [6.14, 2.517, 23.038], [7.772, 4.256, 20.46], [9.95, 6.016, 24.559], [7.804, 7.808, 20.459], [3.94, 7.641, 18.972], [5.023, 4.266, 22.745], [2.299, 0.764, 22.546], [6.407, 4.398, 18.958], [0.888, 6.018, 23.033], [2.257, 9.52, 24.506], [3.551, 4.264, 24.134], [7.508, 2.52, 24.515], [7.551, 4.262, 22.553], [3.714, 2.293, 20.064], [2.747, 4.05, 20.449], [10.301, 6.04, 19.489], [7.551, 0.772, 22.553], [8.932, 1.261, 18.597], [7.55, 7.766, 22.552], [4.698, 9.516, 24.557], [3.551, 0.765, 24.131], [8.979, 2.538, 20.709], [6.137, 6.016, 23.035], [4.13, 1.702, 17.082], [3.552, 7.765, 24.135], [7.508, 9.52, 24.506], [6.428, 7.719, 18.934], [2.301, 4.268, 22.547], [6.431, 9.448, 20.925], [8.802, 7.766, 24.136], [9.951, 2.515, 24.557], [10.272, 0.766, 22.741], [2.942, 10.238, 15.848], [1.254, 4.469, 19.213], [4.698, 2.514, 24.56], [6.106, 6.223, 16.329], [8.87, 6.072, 20.886], [2.446, 0.627, 20.304], [7.508, 6.018, 24.508], [3.396, 10.325, 18.551], [5.426, 4.342, 13.182], [2.3, 7.766, 22.551], [0.888, 9.517, 23.032], [8.803, 0.766, 24.136], [3.418, 0.886, 12.92], [7.101, 7.909, 16.69], [8.847, 9.618, 20.313], [10.055, 1.231, 16.032], [6.709, 2.518, 17.098], [9.212, 4.38, 18.949], [0.79, 6.565, 15.579], [1.151, 9.458, 20.68], [2.014, 5.317, 17.03], [5.277, 1.462, 13.751], [5.526, 9.277, 10.661], [7.836, 1.203, 14.528], [3.42, 9.309, 13.198], [2.898, 3.903, 15.747], [2.62, 7.992, 14.553], [4.74, 4.981, 15.056], [10.24, 9.51, 18.58], [3.426, 6.629, 16.089], [1.546, 1.353, 14.04], [9.034, 7.518, 18.728], [6.102, 0.733, 19.094], [10.043, 0.249, 14.079], [1.73, 1.9, 16.173]]}, "structure_after_r2SCAN": {"cell_angstrom": [10.5, 10.5, 30.0], "elements": "Si O O O O O O O O O Si O Si O O Si Si Si O O O O Si O O O O O Si O O Si O O O Si Si O O O O O O O O Si O Si O O Si Si Si O Si Si Si Si O O Si O O Si O O O Si O O Si O O O Hf Hf Hf O O Hf Hf O O O O Hf O O O Hf O O Hf O O O Hf O O Hf Hf Hf O Hf O O O O Hf O Hf O O O Hf Hf O O O O Hf O Hf O Hf O O O O Hf O O O O O O O Hf O O O O Hf Hf Ce Ce O O O O O O Ce O O O O O Ce Eu Ce O O O O Eu Ce", "tags": "10111111100010110000100100100100111111000100100010111111100011001100011121121111111122221112121212122121122122222111212221212212122211211121122211111111111111111111111", "positions_angstrom": [[6.388, 4.275, 12.096], [1.604, 3.578, 8.85], [9.145, 1.645, 9.712], [0.645, 2.789, 11.087], [7.61, 5.359, 12.204], [8.08, 9.73, 10.11], [-0.188, 9.346, 16.346], [3.546, 6.257, 13.509], [7.004, 0.102, 12.428], [5.848, 6.997, 9.213], [1.526, 3.075, 7.317], [8.261, 9.441, 5.586], [9.995, 8.119, 15.306], [1.726, 1.472, 7.252], [9.68, 6.896, 12.115], [0.419, 6.869, 11.094], [8.939, 3.014, 6.232], [4.393, 4.19, 7.259], [9.164, 0.213, 7.709], [5.529, 4.785, 6.2], [3.839, 0.964, 10.704], [5.599, 0.946, 6.414], [9.341, 0.075, 6.091], [0.178, 8.796, 13.965], [7.541, 5.536, 7.77], [2.897, 3.779, 6.653], [0.806, 1.488, 18.558], [0.413, 10.182, 5.829], [8.28, 0.438, 9.029], [1.709, 6.92, 12.079], [4.138, 5.215, 8.492], [7.196, 8.347, 6.218], [0.481, 5.451, 10.287], [7.299, 8.045, 11.998], [0.905, 0.308, 10.265], [10.311, 1.409, 10.804], [1.405, 9.378, 9.679], [6.943, 2.741, 12.17], [1.435, 9.415, 8.069], [3.192, 10.084, 6.181], [8.231, 4.339, 5.528], [9.671, 0.891, 12.136], [5.116, 2.912, 7.955], [6.744, 0.899, 8.744], [8.326, 6.682, 9.99], [7.1, 5.345, 6.21], [7.702, 2.66, 7.256], [7.386, 6.855, 8.714], [2.9, 9.091, 10.2], [7.171, 6.848, 5.53], [1.331, 4.068, 10.372], [4.936, 5.775, 9.789], [6.564, 1.49, 13.161], [5.732, 4.604, 10.608], [4.208, 10.043, 10.0], [8.162, 6.736, 11.613], [6.967, 9.471, 11.288], [1.708, 10.411, 6.813], [7.702, 8.119, 7.747], [9.097, 1.572, 5.44], [3.686, 0.513, 16.851], [3.687, 4.9, 18.162], [4.488, 10.1, 8.41], [6.295, 1.896, 7.553], [0.449, 8.151, 10.125], [0.953, 7.987, 18.638], [5.653, 8.899, 6.236], [4.717, 10.113, 6.801], [10.487, 3.394, 6.743], [2.547, 4.442, 11.453], [3.025, 5.939, 12.023], [3.97, 6.494, 10.849], [4.494, 6.557, 24.358], [0.9, 6.739, 20.829], [4.952, 6.527, 18.873], [5.933, 10.06, 22.831], [10.165, 3.203, 19.044], [3.48, 10.059, 20.662], [4.988, 10.042, 16.924], [7.469, 1.437, 20.225], [2.279, 8.254, 20.224], [8.406, 7.883, 15.249], [6.22, 3.079, 20.683], [1.01, 3.003, 20.671], [2.052, 6.559, 24.306], [0.682, 3.059, 22.826], [9.745, 10.058, 24.358], [4.818, 1.31, 22.54], [6.152, 6.62, 20.634], [5.07, 3.13, 18.379], [7.789, 10.29, 16.911], [10.067, 8.309, 22.543], [4.849, 9.928, 19.196], [4.819, 8.308, 22.544], [3.452, 6.337, 20.341], [10.068, 4.81, 22.542], [7.758, 1.756, 16.558], [2.052, 3.059, 24.299], [0.373, 3.778, 17.057], [8.598, 4.807, 23.935], [5.936, 3.058, 22.836], [7.536, 4.791, 20.292], [9.745, 6.558, 24.357], [7.579, 8.343, 20.291], [3.743, 8.23, 18.814], [4.818, 4.807, 22.543], [2.094, 1.306, 22.344], [6.144, 4.802, 18.849], [0.684, 6.56, 22.832], [2.052, 10.062, 24.304], [3.346, 4.806, 23.932], [7.303, 3.061, 24.314], [7.346, 4.804, 22.351], [3.478, 2.834, 19.848], [2.536, 4.598, 20.268], [10.072, 6.585, 19.346], [7.346, 1.314, 22.351], [8.635, 1.844, 18.432], [7.345, 8.308, 22.35], [4.493, 10.058, 24.355], [3.346, 1.307, 23.929], [8.755, 3.078, 20.548], [5.932, 6.557, 22.833], [3.844, 2.149, 16.844], [3.347, 8.307, 23.933], [7.303, 10.062, 24.304], [6.215, 8.372, 18.788], [2.096, 4.81, 22.345], [6.226, 10.033, 20.743], [8.598, 8.308, 23.934], [9.746, 3.057, 24.355], [10.067, 1.308, 22.54], [2.603, 10.59, 15.744], [1.029, 5.006, 19.044], [4.494, 3.056, 24.358], [5.677, 6.665, 16.79], [8.667, 6.615, 20.731], [2.195, 1.153, 20.144], [7.303, 6.56, 24.306], [3.13, 10.862, 18.408], [5.45, 4.468, 13.37], [2.096, 8.308, 22.349], [0.683, 10.059, 22.83], [8.599, 1.308, 23.934], [3.033, 1.211, 12.674], [6.767, 8.453, 16.621], [8.625, 10.159, 20.085], [9.701, 1.717, 15.926], [6.326, 3.112, 16.793], [8.993, 4.93, 18.806], [0.419, 6.832, 15.601], [0.94, 10.002, 20.506], [1.745, 5.622, 16.903], [4.976, 1.478, 13.506], [5.476, 9.37, 10.717], [7.483, 1.43, 14.509], [3.072, 9.632, 13.049], [2.557, 4.184, 15.538], [2.373, 8.235, 14.367], [4.621, 5.128, 15.257], [10.032, 9.998, 18.399], [3.138, 6.987, 15.928], [1.257, 1.572, 13.939], [8.795, 8.03, 18.571], [5.912, 1.28, 18.842], [9.682, 0.381, 14.139], [1.4, 2.278, 15.998]]}, "run_times": ["melt and quench of 2 cells with the learned potential PET-MAD, 64 runs (167 atoms): 2,068 to 5,262 s each on 4 vCPUs (AMD EPYC, Intel Xeon).", "r²SCAN relaxation in VASP, 128 runs (167 atoms): 1,281 to 13,931 s each on 16 vCPUs (AMD EPYC, Intel Xeon).", "HSE06 single point in VASP, 4 runs (167 atoms): 1,666 to 3,541 s each on 16 vCPUs (AMD EPYC, Intel Xeon)."]}